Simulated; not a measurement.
{"formula": "Cu2ZnSnTe3Se", "space_group": "Cm", "property": "electric field gradients and quadrupole couplings", "method": {"name": "r²SCAN+rVV10", "program": "dft", "known_error": "In our tests on 74 crystals, 83 quadrupole couplings of various elements lay typically 10% from the measured ones, and within 25% four times in five, though small ones can be far off."}, "notes": ["The gradients are for atoms at rest. Vzz is the tensor's principal value of largest size. A coupling is the size of eQVzz/h, for the isotope's tabulated quadrupole moment Q (Stone, IAEA, INDC(NDS)-0833, 2021). A site's number counts its element's sites in the structure's order.", "Spin–orbit coupling is left out, which can move the gradients at and beside Sn and Te. In our tests it moved some heavy elements' by next to nothing, and Bi's in Bi₂Se₃ by over half.", "The remaining notes are on the crystal's structure and ground state.", "r²SCAN+rVV10 puts Cu's and Ag's filled d levels too high, so such a compound's gap is typically 0.6 to 1.1 eV too narrow, and can close."], "structure": {"cell": {"a": 8.444, "b": 8.486, "c": 7.312, "beta": 125.16}, "sites": [["Cu", "4b", 0, 0.2371, 0], ["Zn", "2a", 0.48, 0, 0.4782], ["Sn", "2a", 0.0043, 0, 0.483], ["Te", "2a", 0.5993, 0, 0.2122], ["Te", "4b", 0.1306, 0.2619, 0.7618], ["Se", "2a", 0.1218, 0, 0.2209]], "relaxed_in": "r²SCAN+rVV10", "starting_structure": "a calculated one from the Open Quantum Materials Database"}, "values": {"sites": {"Cu": {"Vzz_1e21_V_per_m2": -1.05, "asymmetry": 0.27, "Vzz_axis": "at 35° to its shortest bond (to Se)", "isotope": "63Cu", "quadrupole_coupling_size_MHz": 5.58, "highest_NQR_line_MHz": 2.82}, "Zn": {"Vzz_1e21_V_per_m2": -0.68, "asymmetry": 0.27, "isotope": "67Zn", "quadrupole_coupling_size_MHz": 1.99, "highest_NQR_line_MHz": 0.589}, "Sn": {"Vzz_1e21_V_per_m2": 2.6, "asymmetry": 0.65}, "Te1": {"Vzz_1e21_V_per_m2": 39.4, "asymmetry": 0.3}, "Te2": {"Vzz_1e21_V_per_m2": 40.4, "asymmetry": 0.48}, "Se": {"Vzz_1e21_V_per_m2": 22.6, "asymmetry": 0.39}}}, "ground_state": {"method": "r²SCAN+rVV10", "program": "dft", "energy_above_hull_meV_per_atom": 42, "magnetic_order": "none"}, "notes_on_the_results": {"notes": ["By Löwdin's projections, Cu's d orbitals hold 9.83 electrons, and dxy + dx²−y² − (dxz + dyz)/2 − dz² is −0.02, with z along the axis of Vzz. These counts move charge from anions to cations, so they compare only between sites with like neighbours, and to about 0.03 electron. A positive imbalance makes Vzz more positive, but uneven p orbitals, which aren't counted, often outweigh it.", "At Zn, Sn, Te1, Te2 and Se, a coarser mesh of k-points may change the gradient by up to a quarter, or by 0.04 × 10²¹ V/m² where it is small."]}, "run_times": {"this_property": ["r²SCAN+rVV10 single point with electric field gradients, 2 runs (8 atoms): 38 s (864 k-points) and 58 s (2,025 k-points) on 16 vCPUs (AMD EPYC).", "r²SCAN+rVV10 single point (8 atoms, 420 k-points): 26 s on 16 vCPUs (AMD EPYC).", "Together these used 33 vCPU-minutes."]}}